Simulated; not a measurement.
{"formula": "C14H18Cu2N2O14", "space_group": "P-1", "property": "altermagnetism and spin splitting", "method": {"name": "r²SCAN+rVV10", "program": "dft", "known_error": "Its classing of a given order agreed with a second analysis for all 137 antiferromagnets in our tests, so it is as sure as the calculated order and structure."}, "notes": ["These values belong to the calculated collinear order, which may well not be the real one, and another order would have others.", "The remaining notes are on the crystal's structure and ground state.", "r²SCAN binds monovalent Cu in oxides too weakly against divalent Cu and the metal, by about 0.1 eV for each Cu atom in our test against measurement. So it makes Cu₂O unstable against CuO and Cu, though the real one is stable.", "Without a U, the gap in r²SCAN+rVV10 of a compound with moments on an open d shell can be several times too narrow.", "r²SCAN+rVV10 can choose the wrong magnetic order, or give one to a crystal that really has none."], "structure": {"cell": {"a": 7.175, "b": 8.08, "c": 9.041, "alpha": 72.38, "beta": 78.34, "gamma": 66.54}, "sites": [["N", "2i", 0.0986, 0.0697, 0.0668], ["H", "2i", -0.005, 0.3162, 0.8967], ["H", "2i", 0.1833, 0.8143, 0.2277], ["H", "2i", 0.164, 0.4936, 0.4839], ["H", "2i", 0.173, -0.0031, 0.6091], ["H", "2i", 0.2398, 0.156, 0.4986], ["H", "2i", 0.2846, 0.3826, 0.9181], ["H", "2i", 0.4729, 0.2929, 0.0271], ["H", "2i", 0.4353, 0.0739, 0.6952], ["H", "2i", 0.4765, 0.146, 0.8247], ["Cu", "2i", 0.2159, 0.1738, 0.1781], ["C", "2i", 0.0032, 0.8248, 0.0577], ["C", "2i", 0.1021, 0.8958, 0.1253], ["C", "2i", 0.1468, 0.6521, 0.7054], ["C", "2i", 0.3113, 0.4967, 0.4916], ["C", "2i", 0.3329, 0.5757, 0.6008], ["C", "2i", 0.4497, 0.3382, 0.2726], ["C", "2i", 0.4766, 0.4206, 0.3906], ["O", "2i", 0.0311, 0.8202, 0.6582], ["O", "2i", 0.1024, 0.5458, 0.828], ["O", "2i", 0.2363, 0.0842, 0.6064], ["O", "2i", 0.2905, 0.2945, 0.3001], ["O", "2i", 0.381, 0.2631, 0.9779], ["O", "2i", 0.4227, 0.6798, 0.843], ["O", "2i", 0.4568, 0.9164, 0.2595]], "relaxed_in": "r²SCAN+rVV10", "starting_structure": "a measured one from the Crystallography Open Database"}, "values": {"is_altermagnet": false, "largest_spin_moment_within_a_sphere_μB": 0.68}, "ground_state": {"method": "r²SCAN+rVV10", "program": "dft", "energy_above_hull_meV_per_atom": 152, "magnetic_order": "antiferromagnetic"}, "notes_on_the_results": {"notes": ["In the calculated order, spins are opposed in all of the Cu–Cu pairs at 5.09 Å and in all at 5.34 Å. The real crystal's pattern can be another.", "It isn't an altermagnet, since an inversion takes one spin's atoms to the other's, which makes the two spins' bands the same at every k-point. None of the orders that were searched is one."]}}